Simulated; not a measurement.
{"formula": "Sc2RhCuIn4", "space_group": "Amm2", "property": "Bader charges", "method": {"name": "r²SCAN, with Bader's analysis of the density", "program": "our DFT code", "known_error": "In our tests on over 100 crystals, our DFT code's and VASP's mean charges of an element differed by 0.01 e in the median, and by about 0.3 e at most, in perchlorates, where our DFT code's match a calculation with all the electrons."}, "notes": ["Sites are numbered by element in the order of the structure's list, and are given only where an element's atoms differ by 0.05 e or more.", "A Bader charge is not an oxidation state: in a salt it's usually smaller, and in an alloy it also counts how the atoms share the space.", "Our own script averages the atoms' charges, and gives any maximum of the density on a bond between two like atoms of a non-metal or metalloid to those atoms.", "Electrons between the atoms, as in an electride, count as an atom's unless the density has a maximum there."], "structure": {"cell": {"a": 7.336, "b": 4.263, "c": 10.171}, "sites": [["Sc", "2a", 0, 0, 0], ["Sc", "2b", 0.5, 0, 0.143], ["Rh", "2a", 0, 0, 0.2811], ["Cu", "2b", 0.5, 0, 0.8595], ["In", "4c", 0.2054, 0, 0.7081], ["In", "4c", 0.3006, 0, 0.4322]], "relaxed_in": "r²SCAN", "starting_structure": "a calculated one from the Open Quantum Materials Database"}, "values": {"mean_charges_e": {"Sc": 1.53, "Rh": -1.38, "Cu": -0.83, "In": -0.21}, "charges_of_unlike_sites_e": {"Sc1": 1.56, "Sc2": 1.5, "In1": -0.15, "In2": -0.27}, "mean_basin_volumes_Å3": {"Sc": 13.0, "Rh": 23.2, "Cu": 18.1, "In": 23.0}}, "ground_state": {"method": "r²SCAN", "program": "our DFT code", "energy_above_hull_meV_per_atom": 43, "magnetic_order": "none"}, "run_times": {"this_property": ["Our DFT code, r²SCAN single point with Bader charges (8 atoms, 576 k-points): 50 s on 4 vCPUs (AMD EPYC)."]}}